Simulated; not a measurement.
{"formula": "WMoTeSe2S", "space_group": "P3m1", "property": "Bader charges", "method": {"name": "r²SCAN+rVV10, with Bader's analysis of the density", "program": "our DFT code", "known_error": "In our tests on over 100 crystals, our DFT code's and VASP's mean charges of an element differed by 0.01 e in the median, and by about 0.3 e at most, in perchlorates, where our DFT code's match a calculation with all the electrons."}, "notes": ["Sites are numbered by element in the order of the structure's list, and are given only where an element's atoms differ by 0.05 e or more.", "A Bader charge is not an oxidation state: in a salt it's usually smaller, and in an alloy it also counts how the atoms share the space.", "Our own script averages the atoms' charges, and gives any maximum of the density on a bond between two like atoms of a non-metal or metalloid to those atoms.", "Electrons between the atoms, as in an electride, count as an atom's unless the density has a maximum there.", "The values leave out spin–orbit coupling."], "caution": "The crystal's structure or ground state is in some doubt; see the notes after the results.", "structure": {"cell": {"a": 3.324, "c": 26.468}, "sites": [["W", "1a", 0, 0, 0], ["W", "1b", "1/3", "2/3", 0.2622], ["Mo", "1a", 0, 0, 0.5145], ["Mo", "1b", "1/3", "2/3", 0.7528], ["Te", "1a", 0, 0, 0.1908], ["Te", "1a", 0, 0, 0.3337], ["Se", "1a", 0, 0, 0.6905], ["Se", "1a", 0, 0, 0.8152], ["Se", "1b", "1/3", "2/3", 0.0626], ["Se", "1b", "1/3", "2/3", 0.9374], ["S", "1b", "1/3", "2/3", 0.4575], ["S", "1b", "1/3", "2/3", 0.5716]], "relaxed_in": "r²SCAN+rVV10", "starting_structure": "a calculated one from the Alexandria database"}, "values": {"mean_charges_e": {"W": 0.91, "Mo": 1.21, "Te": -0.3, "Se": -0.56, "S": -0.7}, "charges_of_unlike_sites_e": {"W1": 1.18, "W2": 0.65, "Mo1": 1.36, "Mo2": 1.07, "Se1": -0.52, "Se2": -0.54, "Se3": -0.6, "Se4": -0.59}, "mean_basin_volumes_Å3": {"W": 15.1, "Mo": 13.6, "Te": 27.2, "Se": 24.2, "S": 22.4}}, "ground_state": {"method": "r²SCAN+rVV10", "program": "our DFT code", "energy_above_hull_meV_per_atom": 80, "magnetic_order": "none"}, "notes_on_the_results": {"notes": ["The remaining notes are on the crystal's structure and ground state.", "Another structure of this formula, one from the Materials Project in space group P3m1 too but with its atoms arranged differently, lies 34 meV per atom below the crystal.", "The ground state's bands, in r²SCAN+rVV10, touch or overlap only slightly, and that functional can close a real gap."]}, "run_times": {"this_property": ["Our DFT code, r²SCAN+rVV10 single point with Bader charges (12 atoms, 441 k-points): 27 s on 16 vCPUs (AMD EPYC)."]}}